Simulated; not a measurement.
{"formula": "TeSe2", "space_group": "P2_1", "property": "relaxed structure and formation energy", "method": {"name": "r²SCAN+rVV10", "program": "dft", "known_error": "On crystals of molecules or chains in our tests, it missed measured formation enthalpies by 0.07 eV per atom and volumes by 3% on average. Its competing phases and elements may have used one too. Put on one zero, their energies agreed within 0.13 meV per atom in nine of ten, but about one magnetic run in fifty ended in another state."}, "notes": ["A learned potential took the relaxation's first steps, and DFT finished it. No distortion of lower symmetry was looked for, except any that an order of spins or orbitals brings, so the crystal may be unstable against one.", "The values with spin–orbit coupling rest on a further run, with no atom moved. All the others leave it out.", "The hull is built from a list of measured and predicted phases of these elements, in the same method. Most of those were relaxed by a learned potential and then loosely by DFT, which in a few left the potential's cell as it was.", "A label such as Se1 counts that element's sites, in the structure's order.", "The formation energy is relative to trigonal Te and trigonal Se.", "Without spin–orbit coupling, a narrow gap in r²SCAN+rVV10 of a compound of Sb, Te, Hg or Tl can be too wide as well as too narrow."], "values": {"formation_energy_eV_per_atom": 0.014, "energy_above_hull_meV_per_atom": 28, "cohesive_energy_eV_per_atom": 2.62, "band_gap_eV": 0.93, "gap_is_direct": false, "least_direct_gap_eV": 1.23, "density_g_per_cm3": 5.07, "volume_Å3_per_atom": 31.15, "magnetic_order": "none", "formation_energy_with_spin_orbit_eV_per_atom": 0.015, "band_gap_with_spin_orbit_eV": 0.85, "least_direct_gap_with_spin_orbit_eV": 1.14, "dimensions_of_bonding": 1, "is_polar": true, "nearest_neighbours_Å": {"Se–Se": 2.4, "Te–Se": 2.61}, "neighbours": {"Te": "2 Se at 2.61 Å (102° apart)", "Se1": "1 Se at 2.40 Å and 1 Te at 2.61 Å (Se–Se–Te 101°)", "Se2": "1 Se at 2.40 Å and 1 Te at 2.61 Å (Se–Se–Te 103°)"}, "lowest_mixture_of_other_formulas": [{"formula": "TeSe", "space_group": "P1", "share_of_atoms": 0.667, "formation_energy_eV_per_atom": -0.015, "structure_is_from": "the Materials Project"}, {"formula": "Se", "share_of_atoms": 0.333}], "energy_above_that_mixture_meV_per_atom": 24}, "structure": {"cell": {"a": 5.245, "b": 4.15, "c": 8.799, "beta": 102.66}, "sites": [["Te", "2a", 0.0989, 0, 0.2296], ["Se", "2a", 0.2839, 0.8975, 0.8781], ["Se", "2a", 0.489, 0.391, 0.331]], "relaxed_in": "r²SCAN+rVV10", "before_relaxation": {"source": "a calculated one from the Alexandria database", "space_group": "P2_1", "cell": {"a": 5.306, "b": 4.16, "c": 9.206, "beta": 101.88}, "sites": [["Te", "2a", 0.0989, 0, 0.2213], ["Se", "2a", 0.2811, 0.9104, 0.8789], ["Se", "2a", 0.4823, 0.4037, 0.3209]]}}, "notes_on_the_results": {"notes": ["The strongest bonds, judged by their lengths, form chains, and the shortest contact between those is Te–Se at 3.22 Å.", "The crystal lies 28 meV per atom above another structure of this formula, one from the Materials Project in space group C2. That structure has a formation energy of −0.014 eV per atom and 28.5 Å³ per atom, and is listed with 3 atoms in its primitive cell. On its own mesh of k-points, that structure's gap is 1.0 eV in r²SCAN+rVV10.", "No moments survive from a start with parallel spins.", "The band gap is indirect, from a point near k = (0.4, 0.33, 0.35) to a point near k = (0.29, 0, −0.5). The least direct gap lies at a point near k = (0.45, 0.33, 0.3). Here k is in the reciprocal axes of the conventional cell."]}, "run_times": {"relaxation_and_ground_state": ["The learned potential PET-MAD, first guess at the structure, which DFT may not use (6 atoms): 13 s on 4 vCPUs (AMD EPYC).", "r²SCAN+rVV10 single point, 2 runs (6 atoms): 10 s (36 k-points) and 15 s (48 k-points, spin-polarised) on 4 vCPUs (AMD EPYC).", "r²SCAN+rVV10 relaxation, 2 runs (6 atoms, 48 k-points): 22 s (10 steps) and 25 s (7 steps) on 4 vCPUs (AMD EPYC).", "r²SCAN+rVV10 relaxation (6 atoms, 210 k-points, 9 steps): 27 s on 16 vCPUs (AMD EPYC).", "r²SCAN+rVV10 single point with band energies, 5 runs (6 atoms, 48 k-points): from 15 s (bands at 44 k-points) to 33 s (bands at 122 k-points) on 4 vCPUs (AMD EPYC), summing to 99 s.", "r²SCAN+rVV10+SOC single point with band energies (6 atoms, 36 k-points, bands at 16 k-points): 11 s on 16 vCPUs (AMD EPYC).", "Together these used 22 vCPU-minutes."]}}